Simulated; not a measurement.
{"formula": "Fe5O(PO4)3", "space_group": "P2_1/m", "property": "electric field gradients and quadrupole couplings", "method": {"name": "r²SCAN+U (U = 2.5 eV on Fe)", "program": "dft", "known_error": "In our tests on 74 crystals, none a known magnet or with a U, 83 quadrupole couplings lay typically 10% from the measured ones, but small ones can be far off, and in four salts with nearly degenerate d orbitals Fe's Mössbauer splittings were mostly 1.6 to 3 times too large."}, "notes": ["The gradients are for atoms at rest. Vzz is the tensor's principal value of largest size. A coupling is the size of eQVzz/h, for the isotope's tabulated quadrupole moment Q (Stone, IAEA, INDC(NDS)-0833, 2021). A site's number counts its element's sites in the structure's order.", "The gradients are those of the magnetic state, whose order, uneven filling of the orbitals or slight distortion can give a site a gradient or an asymmetry that the structure's symmetry forbids. Where it makes a site's atoms differ, the largest is given. An NQR line leaves out the hyperfine field of that order, which would split it.", "The remaining notes are on the crystal's structure and ground state.", "In our tests on oxides, the gap in r²SCAN with a U missed measured ones by 0.5 eV on average, and was about as often too wide as too narrow.", "r²SCAN+U can choose the wrong magnetic order, or give one to a crystal that really has none."], "caution": "Some of these results are doubtful; see the notes after them.", "structure": {"cell": {"a": 8.51, "b": 6.219, "c": 9.781, "beta": 95.27}, "sites": [["Fe", "2e", 0.0872, 0.25, 0.1197], ["Fe", "2e", 0.2669, 0.25, 0.5635], ["Fe", "2e", 0.3459, 0.25, 0.9145], ["Fe", "4f", 0.393, 0.0024, 0.2338], ["P", "2e", 0.6142, 0.25, 0.4839], ["P", "2e", 0.684, 0.25, 0.0839], ["P", "2e", 0.9814, 0.25, 0.7849], ["O", "2e", 0.0749, 0.25, 0.6621], ["O", "2e", 0.0982, 0.25, 0.9181], ["O", "2e", 0.3128, 0.25, 0.1183], ["O", "2e", 0.4597, 0.25, 0.386], ["O", "2e", 0.552, 0.25, 0.6341], ["O", "2e", 0.6158, 0.25, 0.9309], ["O", "2e", 0.8632, 0.25, 0.0971], ["O", "4f", 0.123, 0.5444, 0.2098], ["O", "4f", 0.2883, 0.5511, 0.53], ["O", "4f", 0.3773, 0.5479, 0.8467]], "relaxed_in": "r²SCAN+U (U = 2.5 eV on Fe)", "starting_structure": "a calculated one from the Materials Project"}, "values": {"sites": {"Fe1": {"Vzz_1e21_V_per_m2": -10.8, "asymmetry": 0.25}, "Fe2": {"Vzz_1e21_V_per_m2": -6.29, "asymmetry": 0.47}, "Fe3": {"Vzz_1e21_V_per_m2": 15.4, "asymmetry": 0.04}, "Fe4": {"Vzz_1e21_V_per_m2": 15.2, "asymmetry": 0.52}, "P1": {"Vzz_1e21_V_per_m2": 3.46, "asymmetry": 0.71}, "P2": {"Vzz_1e21_V_per_m2": 0.61, "asymmetry": 0.45}, "P3": {"Vzz_1e21_V_per_m2": -2.63, "asymmetry": 0.74}, "O1": {"Vzz_1e21_V_per_m2": 10.1, "asymmetry": 0.21, "Vzz_axis": "towards a neighbouring P", "isotope": "17O", "quadrupole_coupling_size_MHz": 6.25, "highest_NQR_line_MHz": 1.86}, "O2": {"Vzz_1e21_V_per_m2": 9.11, "asymmetry": 0.42, "Vzz_axis": "towards a neighbouring P", "isotope": "17O", "quadrupole_coupling_size_MHz": 5.64, "highest_NQR_line_MHz": 1.64}, "O3": {"Vzz_1e21_V_per_m2": 0.38, "asymmetry": 0.81, "Vzz_axis": "at 24° to its shortest bond (to Fe)", "isotope": "17O", "quadrupole_coupling_size_MHz": 0.237, "highest_NQR_line_MHz": 0.065}, "O4": {"Vzz_1e21_V_per_m2": 8.98, "asymmetry": 0.22, "Vzz_axis": "towards a neighbouring P", "isotope": "17O", "quadrupole_coupling_size_MHz": 5.56, "highest_NQR_line_MHz": 1.65}, "O5": {"Vzz_1e21_V_per_m2": 8.34, "asymmetry": 0.17, "Vzz_axis": "towards a neighbouring P", "isotope": "17O", "quadrupole_coupling_size_MHz": 5.16, "highest_NQR_line_MHz": 1.54}, "O6": {"Vzz_1e21_V_per_m2": 9.24, "asymmetry": 0.05, "Vzz_axis": "towards a neighbouring P", "isotope": "17O", "quadrupole_coupling_size_MHz": 5.72, "highest_NQR_line_MHz": 1.72}, "O7": {"Vzz_1e21_V_per_m2": 10.5, "asymmetry": 0.03, "Vzz_axis": "towards a neighbouring P", "isotope": "17O", "quadrupole_coupling_size_MHz": 6.49, "highest_NQR_line_MHz": 1.95}, "O8": {"Vzz_1e21_V_per_m2": 10.0, "asymmetry": 0.51, "Vzz_axis": "towards a neighbouring P", "isotope": "17O", "quadrupole_coupling_size_MHz": 6.2, "highest_NQR_line_MHz": 1.78}, "O9": {"Vzz_1e21_V_per_m2": 9.89, "asymmetry": 0.1, "Vzz_axis": "towards a neighbouring P", "isotope": "17O", "quadrupole_coupling_size_MHz": 6.12, "highest_NQR_line_MHz": 1.83}, "O10": {"Vzz_1e21_V_per_m2": 9.28, "asymmetry": 0.55, "Vzz_axis": "towards a neighbouring P", "isotope": "17O", "quadrupole_coupling_size_MHz": 5.74, "highest_NQR_line_MHz": 1.64}}}, "ground_state": {"method": "r²SCAN+U", "program": "dft", "energy_above_hull_meV_per_atom": 51, "magnetic_order": "antiferromagnetic"}, "notes_on_the_results": {"notes": ["By Löwdin's projections, O1's p orbital along the axis of Vzz holds 1.58 electrons, and the two across it 1.80 each on average; O7's p orbital along the axis of Vzz holds 1.58 electrons, and the two across it 1.81 each on average; O8's p orbital along the axis of Vzz holds 1.57 electrons, and the two across it 1.81 each on average. These counts move charge from anions to cations, so they compare only between sites with like neighbours, and to about 0.03 electron. In our tests such counts followed large changes of a gradient, but not always those of about 10%.", "Where the asymmetry is near 1, Vzz's sign and axis say little.", "The remaining notes are on the crystal's structure and ground state.", "The electrons with a U may settle in several states, and this is the lowest that a search found in this cell."]}, "run_times": {"this_property": ["r²SCAN+U single point with electric field gradients (84 atoms, 40 k-points, spin-polarised): 12 min on 16 vCPUs (AMD EPYC).", "r²SCAN+U single point (84 atoms, 40 k-points, spin-polarised): 18 min on 16 vCPUs (AMD EPYC).", "Together these used 7.9 vCPU-hours."]}}